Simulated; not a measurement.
{"series": "Guests put into the same voids of amorphous Ta₅₀N₃₂O₁₈, in which only the guest changes", "guest": "Ge", "host": "amorphous Ta₅₀N₃₂O₁₈", "what": "One extra Ge atom, put in turn into each cell's roomiest void and the roomiest that lies 4.5 Å or more from that, and the lowest way that was found out of the place in which it comes to rest. That can be the site of a host atom, which it has pushed away. These are single hops, often uphill or with neighbours moving too, and not a path across the film.", "method": "Plane-wave PAW DFT in our DFT code, in neutral cells at the host's own lattice, with a Gaussian smearing of 0.1 eV and no vibrational terms. r²SCAN relaxed the atoms to about 0.025 eV/Å, and ran climbing-image elastic bands to 0.06, at the one k-point (¼, ¼, ¼) and without the program's default test that a top has only one unstable direction. Its energies are single points with a search for lower electronic states, on a shifted 2×2×2 mesh, with a smooth cutoff centred on 540 eV, and are extrapolated to no smearing. PBEsol and RPBE have the same structures, scaled to the host's volume in that functional, with no relaxation or search of their own, so a very low barrier can come out negative. They start from r²SCAN's state, or for a foreign guest from V to Ni afresh, with a moment on it.", "search": "The learned potential PET-MAD-S 1.6 let the guest fall, up to six times, to any lower state that it found within 2 Å or behind a barrier under 0.3 eV. It then pulled it in up to 16 directions until it rested in a well 2 Å or more away, and relaxed up to six of those paths. r²SCAN ran up to four of the lowest. From r²SCAN's start, another learned potential then made bands to up to 32 points around the guest, and r²SCAN ran up to three of the lowest. Where r²SCAN met a lower start, both searches proposed again from there, for up to six rounds in all. r²SCAN's lowest band from the last start that moves the guest 1.8 Å or more is given, with any that ends in a well preferred.", "definitions": "The solution energy is the cell's with the guest, less the host's and that of an atom of the guest's element. Where the host relaxed to a lower state once the guest was taken out, that state is the reference (host_settled_by_eV). The barrier is the path's top over its start, and the top over the element is the sum of those two. Any settling of the glass along the path counts in its top and end. Where the guest's resting place includes the chief moves of a still lower state, which the same cell reached once a guest was taken out in another run, that one is the reference (host_settled_in_another_run_by_eV). An element's reference is its crystal, relaxed in each functional: diamond-type Ge. A rate is (kT/h) exp(−barrier/kT), with that prefactor assumed, for a guest that is already at the start. It ignores the hop back, and so is no rate of diffusion. Neighbours lie within 0.45 Å of the sum of the two covalent radii. Charges and volumes are Bader's, and are null where the program warned of unstable basins at or beside the guest, and for Be, whose charges proved erratic. Moments are Hirshfeld's, and in a host that is otherwise no magnet a small one on the cell alone may be an artefact. atoms_near lists those within 3.6 Å of the guest, by their x, y and z from it in Å. band is at the one k-point, and gives each image's distance of the guest from its start in Å, and its energy in eV. Of the other bands, an unfinished one was usually stopped as too high, so its top is no saddle, and one to no well ends under 0.05 eV below its top. band's_warnings are the program's own codes. estimated_change_at_a_relaxed_volume_eV comes from the pressures and the bulk modulus, and isn't included in any value.", "lab_check": "This missed its check. It rests on three loose measurements of Cu's activation energy, with a mark of 25% on average. The last probably includes the energy of solution, and our mean top over the element is 58% under it. We found no value that we could use for amorphous Ta–N, Ta–Si–N, Ti–Si–N, W–N or a carbide. In 32 scored cases in metallic glasses the same barrier was on average 53% off, and too low in all. So these single hops' barriers and rates shouldn't be taken for those of long-range diffusion. No solution energy was checked.", "known_errors": "Sites differ, so in nitrides and carbides a case's mean solution energy has a standard error of about 0.24 eV (34% of its typical size), and its mean barrier one of 0.23 eV (18%). In other hosts those are 0.16 eV (26%) and 0.18 eV (16%). A missed path leaves a barrier too high, and a missed site leaves a solution energy too high and usually its barrier too low. A settling of the glass that no run exposed counts as binding, and leaves a solution energy too low. The later rounds of the search lowered the first round's top by over 0.1 eV in 161 of 791 voids. In 5% of hops the motion across the top is chiefly the host's, so the barrier of the guest's own step may differ. In 15 cases, a search twice as hard from another seed moved 90 solution energies by a mean of 0.24 eV (31% of their mean size): 22 down and 14 up by over 0.1 eV, and at worst by 2.0. It moved 88 barriers by a mean of 0.29 eV (22% of their mean size): 22 down and 24 up by over 0.1 eV, and at worst by 2.5. It moved those 15 cases' mean barriers by a mean of 0.16 eV (12% of their mean size). Going from the one k-point to the mesh moved 1309 barriers of voids and vacancies by a mean of 0.05 eV (5% of their mean size), and a 3×3×3 mesh then moved 16 voids' barriers by a mean of 0.02 eV (1% of their mean size). VASP's r²SCAN, on the same structures, differed from 23 barriers by a mean of 0.005 eV (0.5% of their mean size). The test of a top's order left 13 voids' barriers unchanged, 12 of them in metallic glasses. Three more, in trial cells of nitrides, gave no comparison, as the repeat found a lower start. No larger cell was tried.", "the_host": {"cells": "3 periodic cells with no surface, chosen from four or five for a low energy and no strong Bragg peak, though so small a cell can be partly ordered or demixed. Learned potentials quenched them from the melt (NEP89, under 1 GPa, at about 100 and 600 K/ps; PET-MAD-S 1.6 at about 300 K/ps), with springs to keep hot anions from pairing. The learned PET-MAD-S 1.6 annealed each briefly and kept whichever of 410 or more local disturbances, swaps of unlike atoms among them, lowered it, and r²SCAN relaxed it to about zero stress. Such a glass can still settle further, and a deposited film can be more porous, less pure or crystalline.", "atoms_in_a_cell": {"N": 36, "O": 20, "Ta": 56}, "in_r²SCAN_without_spin": {"density_g_cm3": 13.16, "one_cell's_rough_bulk_modulus_GPa": 230, "states_at_the_Fermi_level_per_eV_and_atom": 0.28, "mean_Bader_charges_e": {"N": -1.71, "O": -1.29, "Ta": 1.56}}}, "over_the_voids": {"solution_energy_eV": {"count": 6, "r²SCAN's_standard_error": 0.35, "methods'_agreement_beyond_0.05_eV": {"on_each_member's_sign": {"agree": 6, "disagree": 0}, "on_each_pair's_order": {"agree": 12, "disagree": 2, "too_close_to_tell": 1}}}, "barrier_eV": {"count": 6, "r²SCAN's_range": [1.06], "r²SCAN's_standard_error": 0.63, "methods'_agreement_beyond_0.05_eV": {"on_each_member's_sign": {"agree": 6, "disagree": 0}, "on_each_pair's_order": {"agree": 15, "disagree": 0}}}, "top_over_the_element_eV": {"count": 6, "r²SCAN's_range": [1.51], "r²SCAN's_standard_error": 0.4, "methods'_agreement_beyond_0.05_eV": {"on_each_member's_sign": {"agree": 6, "disagree": 0}, "on_each_pair's_order": {"agree": 14, "disagree": 1}}}}, "voids": [{"cell": 1, "solution_energy_eV": {"PBEsol": -0.82, "RPBE": -0.2}, "end_over_start_eV": {"PBEsol": 4.51, "RPBE": 4.28}, "log10_of_the_hop's_rate_per_s": {"100 °C": {"r²SCAN": -56.2, "PBEsol": -53.7, "RPBE": -49.2, "spread": 7.0}, "400 °C": {"r²SCAN": -25.2, "PBEsol": -23.8, "RPBE": -21.3, "spread": 3.9}}, "in_r²SCAN": {"start's_distance_from_the_void_Å": 0.9, "at_the_start": {"neighbours": {"Ta": {"count": 6, "shortest_Å": 2.52, "mean_Å": 2.9}}, "charge_e": -0.64, "volume_Å³": 21.3, "moment_μB": 0.0}, "host_atoms_displaced_over_1_Å_at_the_start": {"N": 3, "O": 2, "Ta": 4}, "rise_in_the_cell's_pressure_on_insertion_GPa": 1.39, "estimated_change_at_a_relaxed_volume_eV": {"solution_energy": -0.04, "barrier": -0.34}, "at_the_top": {"neighbours": {"Ta": {"count": 8, "shortest_Å": 2.41, "mean_Å": 2.78}}, "charge_e": -0.99, "volume_Å³": 19.0, "moment_μB": 0.0}, "moving_most_across_the_top": "the guest", "at_the_end": {"neighbours": {"Ta": {"count": 8, "shortest_Å": 2.49, "mean_Å": 2.74}}, "charge_e": -1.19, "volume_Å³": 19.1, "moment_μB": 0.0}, "jump_Å": 3.57, "neighbours_left_behind": 4, "other_atoms_that_moved_over_1_Å": ["Ta 1.7", "O 1.1"], "band": [[0.0, 0.0], [0.3, 0.41], [0.7, 1.6], [1.1, 3.18], [1.4, 3.83], [1.8, 4.37], [2.2, 4.7], [2.5, 4.92], [3.1, 5.03], [3.5, 4.93], [3.6, 4.61]], "other_bands'_tops_eV": ["3.43 (to no well)", "5.50 (unfinished)"], "moved_with_spin": false, "rise_in_the_cell's_pressure_from_start_to_top_GPa": 3.12}}, {"cell": 1, "barrier_eV": {"PBEsol": 1.12, "RPBE": 1.12}, "end_over_start_eV": {"PBEsol": 0.73}, "log10_of_the_hop's_rate_per_s": {"100 °C": {"r²SCAN": -4.7, "PBEsol": -2.2, "RPBE": -2.3, "spread": 2.5}, "400 °C": {"r²SCAN": 3.4, "PBEsol": 4.8, "RPBE": 4.7, "spread": 1.4}}, "in_r²SCAN": {"start's_distance_from_the_void_Å": 1.9, "at_the_start": {"neighbours": {"O": {"count": 2, "shortest_Å": 1.92, "mean_Å": 1.97}, "Ta": {"count": 4, "shortest_Å": 2.66, "mean_Å": 2.92}}, "charge_e": 0.6, "volume_Å³": 17.6, "moment_μB": 0.0}, "host_atoms_displaced_over_1_Å_at_the_start": {"O": 1}, "rise_in_the_cell's_pressure_on_insertion_GPa": 0.8, "estimated_change_at_a_relaxed_volume_eV": {"solution_energy": -0.01, "barrier": -0.02}, "at_the_top": {"neighbours": {"O": {"count": 2, "shortest_Å": 1.82, "mean_Å": 1.86}, "Ta": {"count": 4, "shortest_Å": 2.58, "mean_Å": 3.02}}, "charge_e": 1.21, "volume_Å³": 14.7, "moment_μB": 0.0}, "moving_most_across_the_top": "the guest", "at_the_end": {"neighbours": {"O": {"count": 4, "shortest_Å": 1.84, "mean_Å": 1.98}, "Ta": {"count": 2, "shortest_Å": 2.56, "mean_Å": 2.81}}, "charge_e": 1.44, "volume_Å³": 13.5, "moment_μB": 0.0}, "jump_Å": 1.86, "neighbours_left_behind": 4, "other_atoms_that_moved_over_1_Å": [], "band": [[0.0, 0.0], [0.3, 0.18], [0.6, 0.69], [1.0, 1.11], [1.3, 1.28], [1.6, 1.01], [1.9, 0.75]], "other_bands'_tops_eV": ["1.71 (unfinished)", "1.96 (unfinished)", "1.96 (unfinished)", "2.37 (unfinished)", "7.42 (unfinished)", "1.96 (unfinished)"], "moved_with_spin": false, "rise_in_the_cell's_pressure_from_start_to_top_GPa": 0.6}}, {"cell": 2, "solution_energy_eV": {"r²SCAN": 0.45, "PBEsol": 0.45, "RPBE": 0.67}, "barrier_eV": {"r²SCAN": 1.06, "PBEsol": 0.54, "RPBE": 0.71}, "top_over_the_element_eV": {"r²SCAN": 1.51, "PBEsol": 0.99, "RPBE": 1.37}, "end_over_start_eV": {"r²SCAN": -0.25, "PBEsol": -0.45, "RPBE": -0.01}, "log10_of_the_hop's_rate_per_s": {"100 °C": {"r²SCAN": -1.5, "PBEsol": 5.6, "RPBE": 3.3, "spread": 7.1}, "400 °C": {"r²SCAN": 5.2, "PBEsol": 9.1, "RPBE": 7.9, "spread": 3.9}}, "host_settled_by_eV": {"r²SCAN": 0.15}, "in_r²SCAN": {"start's_distance_from_the_void_Å": 3.4, "at_the_start": {"neighbours": {"Ta": {"count": 6, "shortest_Å": 2.52, "mean_Å": 2.69}}, "charge_e": -0.95, "volume_Å³": 20.9, "moment_μB": 0.0}, "host_atoms_displaced_over_1_Å_at_the_start": {"N": 3, "O": 4, "Ta": 2}, "rise_in_the_cell's_pressure_on_insertion_GPa": 2.56, "estimated_change_at_a_relaxed_volume_eV": {"solution_energy": -0.22, "barrier": 0.16}, "at_the_top": {"neighbours": {"O": {"count": 1, "shortest_Å": 1.88, "mean_Å": 1.88}, "Ta": {"count": 3, "shortest_Å": 2.5, "mean_Å": 2.72}}, "charge_e": 0.39, "volume_Å³": 18.0, "moment_μB": 0.0}, "moving_most_across_the_top": "the guest", "at_the_end": {"neighbours": {"Ta": {"count": 5, "shortest_Å": 2.45, "mean_Å": 2.63}}, "charge_e": -0.86, "volume_Å³": 22.6, "moment_μB": 0.0}, "jump_Å": 3.27, "neighbours_left_behind": 4, "other_atoms_that_moved_over_1_Å": ["N 2.0", "O 1.3", "O 1.3", "O 1.1", "O 1.1", "Ta 1.0", "Ta 1.0"], "band": [[0.0, 0.0], [0.8, 1.07], [1.3, 0.88], [1.3, 1.04], [1.8, 1.11], [2.9, 0.63], [3.1, 0.79], [2.9, 0.47], [3.0, 0.2], [3.3, -0.1]], "other_bands'_tops_eV": ["1.40", "2.17", "1.68 (unfinished)", "2.40 (unfinished)", "2.62 (unfinished)"], "moved_with_spin": false, "rise_in_the_cell's_pressure_from_start_to_top_GPa": -1.5}}, {"cell": 2, "barrier_eV": {"PBEsol": 1.55}, "end_over_start_eV": {"PBEsol": 1.49, "RPBE": 1.1}, "log10_of_the_hop's_rate_per_s": {"100 °C": {"r²SCAN": -12.9, "PBEsol": -8.1, "RPBE": -4.2, "spread": 8.7}, "400 °C": {"r²SCAN": -1.2, "PBEsol": 1.5, "RPBE": 3.7, "spread": 4.9}}, "host_settled_in_another_run_by_eV": {"r²SCAN": 0.49}, "in_r²SCAN": {"start's_distance_from_the_void_Å": 3.6, "at_the_start": {"neighbours": {"Ta": {"count": 7, "shortest_Å": 2.58, "mean_Å": 2.81}}, "charge_e": -0.92, "volume_Å³": 21.2, "moment_μB": 0.0}, "host_atoms_displaced_over_1_Å_at_the_start": {"N": 3, "O": 7, "Ta": 3}, "rise_in_the_cell's_pressure_on_insertion_GPa": 1.05, "estimated_change_at_a_relaxed_volume_eV": {"solution_energy": -0.01, "barrier": -0.1}, "at_the_top": {"neighbours": {"O": {"count": 2, "shortest_Å": 2.17, "mean_Å": 2.21}, "Ta": {"count": 6, "shortest_Å": 2.46, "mean_Å": 2.76}}, "charge_e": -0.39, "volume_Å³": 17.8, "moment_μB": 0.0}, "moving_most_across_the_top": "the guest", "at_the_end": {"neighbours": {"O": {"count": 1, "shortest_Å": 2.05, "mean_Å": 2.05}, "Ta": {"count": 5, "shortest_Å": 2.5, "mean_Å": 2.61}}, "charge_e": -0.46, "volume_Å³": 18.2, "moment_μB": 0.0}, "jump_Å": 2.16, "neighbours_left_behind": 4, "other_atoms_that_moved_over_1_Å": ["O 1.5", "Ta 1.3"], "band": [[0.0, 0.0], [0.2, 0.14], [0.5, 0.45], [0.8, 1.06], [1.3, 1.66], [1.8, 1.82], [2.2, 1.63]], "other_bands'_tops_eV": ["2.41", "2.43", "3.20 (unfinished)", "4.26 (unfinished)"], "moved_with_spin": false, "rise_in_the_cell's_pressure_from_start_to_top_GPa": 1.66}}, {"cell": 3, "log10_of_the_hop's_rate_per_s": {"100 °C": {"r²SCAN": -2.7, "PBEsol": -1.0, "RPBE": 2.0, "spread": 4.7}, "400 °C": {"r²SCAN": 4.5, "PBEsol": 5.5, "RPBE": 7.1, "spread": 2.6}}, "in_r²SCAN": {"start's_distance_from_the_void_Å": 1.0, "at_the_start": {"neighbours": {"N": {"count": 1, "shortest_Å": 2.08, "mean_Å": 2.08}, "O": {"count": 2, "shortest_Å": 1.83, "mean_Å": 1.96}, "Ta": {"count": 2, "shortest_Å": 3.05, "mean_Å": 3.17}}, "charge_e": 1.29, "volume_Å³": 16.9, "moment_μB": 0.0}, "host_atoms_displaced_over_1_Å_at_the_start": {"O": 1, "Ta": 1}, "rise_in_the_cell's_pressure_on_insertion_GPa": -0.33, "estimated_change_at_a_relaxed_volume_eV": {"solution_energy": 0.0, "barrier": -0.03}, "at_the_top": {"neighbours": {"N": {"count": 1, "shortest_Å": 2.25, "mean_Å": 2.25}, "O": {"count": 2, "shortest_Å": 1.74, "mean_Å": 1.93}, "Ta": {"count": 5, "shortest_Å": 2.49, "mean_Å": 2.95}}, "charge_e": 0.89, "volume_Å³": 15.9, "moment_μB": 0.0}, "moving_most_across_the_top": "the guest", "at_the_end": {"neighbours": {"N": {"count": 1, "shortest_Å": 1.89, "mean_Å": 1.89}, "O": {"count": 1, "shortest_Å": 1.75, "mean_Å": 1.75}, "Ta": {"count": 5, "shortest_Å": 2.63, "mean_Å": 2.85}}, "charge_e": 0.91, "volume_Å³": 13.6, "moment_μB": 0.0}, "jump_Å": 2.1, "neighbours_left_behind": 3, "other_atoms_that_moved_over_1_Å": [], "band": [[0.0, 0.0], [0.0, 0.14], [0.2, 0.31], [0.7, 0.67], [1.3, 0.98], [1.8, 1.2], [2.0, 0.8], [2.1, 0.69]], "other_bands'_tops_eV": ["1.27", "1.27", "2.01 (unfinished)"], "moved_with_spin": false, "rise_in_the_cell's_pressure_from_start_to_top_GPa": 1.64}}, {"cell": 3, "log10_of_the_hop's_rate_per_s": {"100 °C": {"r²SCAN": -16.1, "PBEsol": -14.7, "RPBE": -15.9, "spread": 1.4}, "400 °C": {"r²SCAN": -2.9, "PBEsol": -2.1, "RPBE": -2.8, "spread": 0.8}}, "in_r²SCAN": {"start's_distance_from_the_void_Å": 0.8, "at_the_start": {"neighbours": {"Ta": {"count": 8, "shortest_Å": 2.57, "mean_Å": 2.75}}, "charge_e": -1.05, "volume_Å³": 19.0, "moment_μB": 0.0}, "host_atoms_displaced_over_1_Å_at_the_start": {"N": 4, "O": 1, "Ta": 1}, "rise_in_the_cell's_pressure_on_insertion_GPa": 2.12, "estimated_change_at_a_relaxed_volume_eV": {"solution_energy": -0.08, "barrier": -0.06}, "at_the_top": {"neighbours": {"N": {"count": 2, "shortest_Å": 1.89, "mean_Å": 2.11}, "Ta": {"count": 6, "shortest_Å": 2.49, "mean_Å": 2.85}}, "charge_e": -0.02, "volume_Å³": 18.1, "moment_μB": 0.0}, "moving_most_across_the_top": "N, 4.9 Å from the guest", "at_the_end": {"neighbours": {"N": {"count": 1, "shortest_Å": 2.21, "mean_Å": 2.21}, "Ta": {"count": 8, "shortest_Å": 2.51, "mean_Å": 2.77}}, "charge_e": -0.57, "volume_Å³": 16.2, "moment_μB": 0.0}, "jump_Å": 2.95, "neighbours_left_behind": 4, "other_atoms_that_moved_over_1_Å": ["N 2.5", "O 1.2"], "band": [[0.0, 0.0], [0.1, 0.55], [0.3, 1.03], [0.8, 1.82], [1.2, 1.83], [1.7, 2.08], [1.6, 1.97], [2.6, 2.02], [3.0, 2.06], [3.2, 1.47], [3.0, 0.74]], "other_bands'_tops_eV": ["2.25", "2.60 (unfinished)", "3.63 (unfinished)", "4.17 (unfinished)", "2.67 (unfinished)"], "proposed_paths_that_gave_no_band": 1, "moved_with_spin": false, "rise_in_the_cell's_pressure_from_start_to_top_GPa": 0.63}}], "run_times": ["a search for paths on the learned potential PET-MAD-S 1.6 (113 atoms): 8,424 s on 16 vCPUs (AMD EPYC).", "r²SCAN relaxations and elastic bands in our DFT code, for a guest in a void, 16 runs (113 atoms): 43 to 225 s each on one H100.", "searches for saddles and their ends with a learned potential, and not DFT, 7 runs (113 atoms): 28 to 119 s each on one shared H100.", "searches for lower electronic states, and single points in r²SCAN, PBEsol and RPBE, in our DFT code, 9 runs (112 to 113 atoms): 48 to 157 s each on one H100.", "a search for paths on the learned potential PET-MAD-S 1.6, 3 runs (113 atoms): 1,921 to 1,967 s each on 4 vCPUs (Intel Xeon).", "r²SCAN relaxation of an element's crystal in our DFT code (2 atoms): 16 s on 8 vCPUs (Intel Xeon).", "PBEsol relaxation of an element's crystal in our DFT code (2 atoms): 11 s on 8 vCPUs (AMD EPYC).", "RPBE relaxation of an element's crystal in our DFT code (2 atoms): 30 s on 8 vCPUs (Intel Xeon).", "searches for lower electronic states, and single points in r²SCAN, PBEsol and RPBE, in our DFT code, 2 runs (112 atoms): 53 to 59 s each on one H200."]}